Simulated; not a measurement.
{"formula": "LiPtBr4", "space_group": "P2_1/c", "property": "refractive index and optical absorption", "method": {"name": "r²SCAN+rVV10 by independent particles, moved to HSE06's gap, without excitons, local fields, phonons or spin–orbit coupling", "program": "dft", "known_error": "We have no test on magnets, and in our tests on 54 other crystals with direct gaps over 1.2 eV, it missed the refractive index measured below the gap by 3% on average."}, "notes": ["Spin–orbit coupling, which is left out, may change the gap and this spectrum.", "The onsets share the error of HSE06's gap. In our one test on a magnet of a 4d or 5d metal HSE06's gap was about 2 eV wider than the measured one, and in 44 magnetic insulators of 3d metals it missed by 0.7 eV on average.", "The remaining notes are on the crystal's structure and ground state.", "Without a U, the gap in r²SCAN+rVV10 of a compound with moments on an open d shell can be several times too narrow.", "The magnetic orders were compared without spin–orbit coupling, which is strong on Pt, and can change which is lowest.", "r²SCAN+rVV10 can choose the wrong magnetic order, or give one to a crystal that really has none."], "caution": "Some of these results are doubtful; see the notes after them.", "values": {"refractive_index_at_long_wavelengths": 2.43, "electronic_permittivity": 5.89, "refractive_index_at_589_nm": 2.36, "refractive_index_at_589_nm_by_polarisation": {"along b": 1.79, "nearly perpendicular to the ab plane": 2.54, "at 3° from a": 2.65}, "birefringence_at_long_wavelengths": 0.331, "birefringence_at_589_nm": 0.866, "abbe_number": null, "onset_of_direct_absorption_at_1_per_μm_eV": 1.69, "onset_above_band_gap_eV": 0.04, "onset_of_direct_absorption_at_10_per_μm_eV": 1.77, "direct_absorption_at_589_nm_per_μm": 0.21, "efficiency_of_an_ideal_solar_cell_0.5_μm_thick_by_direct_absorption_percent": 24.6}, "structure": {"cell": {"a": 6.482, "b": 3.851, "c": 12.239, "beta": 101.48}, "sites": [["Li", "2a", 0, 0, 0], ["Pt", "2d", 0.5, 0, 0.5], ["Br", "4e", 0.1439, 0.0002, 0.3795], ["Br", "4e", 0.3872, 0.5543, 0.622]], "relaxed_in": "r²SCAN+rVV10", "starting_structure": "a calculated one from the Alexandria database"}, "ground_state": {"method": "r²SCAN+rVV10", "program": "dft", "energy_above_hull_meV_per_atom": 49, "magnetic_order": "antiferromagnetic"}, "notes_on_the_results": {"notes": ["Every transition is moved up by 0.84 eV, which makes the least direct gap 1.67 eV, as in HSE06. That is also its band gap, to within 0.02 eV.", "The transition across r²SCAN+rVV10's least direct gap is forbidden or nearly so: its Kane energy 2|p|²/m is under 0.01 eV. The first transition at that point whose mean Kane energy is 1 eV or more lies 1.86 eV higher. But absorption is strong just above that gap, so the transition across the least direct gap doesn't describe the edge.", "The polarisations' onsets lie close together: their spread, from where one reaches 1 per μm to where all do, is 0.06 eV.", "Up to 9 eV, the mean ε₂, smoothed by 0.1 eV, has peaks of 5.5 at 1.8 eV, 4.5 at 3.7 eV and 4.6 at 5.3 eV.", "Light of 589 nm lies above the direct gap, so the index there is the real part of a complex one, which we haven't tested and which can change fast with the wavelength. The mean index rises by 1.6871 from 656 to 486 nm, for an Abbe number of 0.8, which doesn't count, since the crystal absorbs at or near those wavelengths.", "Sunlight (AM1.5G) offers 24.0 mA/cm² above the band gap of 1.65 eV, of which a film 500 nm thick on a mirror, with no reflection at its front, absorbs 19.8. With only the radiative loss of a perfect absorber with that gap, a film's efficiency would be 24.6%. That is as uncertain as the absorption near the edge.", "The shift exceeds the gap that it corrects, so the strength of the absorption near the edge is uncertain. Where that absorption is strong, the index is uncertain too, even at long wavelengths. In a magnet one shift for all transitions is crude, and those within an ion's own shell, which colour many such crystals, are missing. Local fields would lower the index and the absorption most for light polarised perpendicular to its layers. In our tests on four layered semiconductors, that index less the one within the layers was 0.2 to 0.6 too high, so a large birefringence may be half the real one, and a small one many times too small or of the wrong sign. If p, d or f levels of Pt form a band edge, spin–orbit coupling mixes them, which can brighten a weak or forbidden transition, though not one that parity forbids."]}, "run_times": {"this_property": ["HSE06 single point with band energies (48 atoms, 4 k-points, bands at 10 k-points, spin-polarised): 5.3 min on 32 vCPUs (Intel Xeon).", "r²SCAN+rVV10 single point with independent-particle optics (48 atoms, 36 k-points, 453 bands, k·p interpolation between the k-points, spin-polarised): 9.6 min on 16 vCPUs (Intel Xeon).", "r²SCAN+rVV10 single point with independent-particle optics (48 atoms, 36 k-points, 1 k-point for the optics, 111 empty bands, spin-polarised): 3.4 min on 16 vCPUs (Intel Xeon).", "Together these used 6.3 vCPU-hours."]}}